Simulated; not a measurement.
{"formula": "Ni5CrO4(BO3)2", "space_group": "Pmc2_1", "property": "electric field gradients and quadrupole couplings", "method": {"name": "r²SCAN+U (U = 2.4 eV on Ni and 1 eV on Cr)", "program": "our DFT code", "known_error": "In our tests on 74 crystals, none a known magnet or with a U, 83 quadrupole couplings lay typically 10% from the measured ones, but small ones can be far off, and in four salts with nearly degenerate d orbitals Fe's Mössbauer splittings were mostly 1.6 to 3 times too large."}, "notes": ["The gradients are for atoms at rest. Vzz is the tensor's principal value of largest size. A coupling is the size of eQVzz/h, for the isotope's tabulated quadrupole moment Q (Stone, IAEA, INDC(NDS)-0833, 2021). A site's number counts its element's sites in the structure's order.", "The gradients are those of the magnetic state, whose order, uneven filling of the orbitals or slight distortion can give a site a gradient or an asymmetry that the structure's symmetry forbids. Where it makes a site's atoms differ, the largest is given. An NQR line leaves out the hyperfine field of that order, which would split it.", "The remaining notes are on the crystal's structure and ground state.", "r²SCAN+U can choose the wrong magnetic order, or give one to a crystal that really has none."], "caution": "Some of these results are doubtful; see the notes after them.", "values": {"sites": {"Ni1": {"Vzz_1e21_V_per_m2": -6.41, "asymmetry": 0.04, "isotope": "61Ni", "quadrupole_coupling_size_MHz": 25.1, "highest_NQR_line_MHz": 12.6}, "Ni2": {"Vzz_1e21_V_per_m2": -5.85, "asymmetry": 0.01, "isotope": "61Ni", "quadrupole_coupling_size_MHz": 22.9, "highest_NQR_line_MHz": 11.5}, "Ni3": {"Vzz_1e21_V_per_m2": -5.0, "asymmetry": 0.01, "isotope": "61Ni", "quadrupole_coupling_size_MHz": 19.6, "highest_NQR_line_MHz": 9.8}, "Ni4": {"Vzz_1e21_V_per_m2": -5.0, "asymmetry": 0.19, "isotope": "61Ni", "quadrupole_coupling_size_MHz": 19.6, "highest_NQR_line_MHz": 9.86}, "Ni5": {"Vzz_1e21_V_per_m2": -2.9, "asymmetry": 0.14, "isotope": "61Ni", "quadrupole_coupling_size_MHz": 11.3, "highest_NQR_line_MHz": 5.69}, "Cr": {"Vzz_1e21_V_per_m2": 3.98, "asymmetry": 0.51, "isotope": "53Cr", "quadrupole_coupling_size_MHz": 14.4, "highest_NQR_line_MHz": 7.53}, "B1": {"Vzz_1e21_V_per_m2": 2.76, "asymmetry": 0.05, "Vzz_axis": "along a", "isotope": "11B", "quadrupole_coupling_size_MHz": 2.71, "highest_NQR_line_MHz": 1.36}, "B2": {"Vzz_1e21_V_per_m2": 2.67, "asymmetry": 0.09, "Vzz_axis": "along a", "isotope": "11B", "quadrupole_coupling_size_MHz": 2.62, "highest_NQR_line_MHz": 1.31}, "O1": {"Vzz_1e21_V_per_m2": -8.31, "asymmetry": 0.1, "isotope": "17O", "quadrupole_coupling_size_MHz": 5.14, "highest_NQR_line_MHz": 1.54}, "O2": {"Vzz_1e21_V_per_m2": -5.85, "asymmetry": 0.21, "isotope": "17O", "quadrupole_coupling_size_MHz": 3.62, "highest_NQR_line_MHz": 1.08}, "O3": {"Vzz_1e21_V_per_m2": -1.15, "asymmetry": 0.09, "isotope": "17O", "quadrupole_coupling_size_MHz": 0.715, "highest_NQR_line_MHz": 0.214}, "O4": {"Vzz_1e21_V_per_m2": -3.7, "asymmetry": 0.68, "isotope": "17O", "quadrupole_coupling_size_MHz": 2.29, "highest_NQR_line_MHz": 0.639}, "O5": {"Vzz_1e21_V_per_m2": 4.75, "asymmetry": 0.8, "isotope": "17O", "quadrupole_coupling_size_MHz": 2.94, "highest_NQR_line_MHz": 0.804}, "O6": {"Vzz_1e21_V_per_m2": 5.49, "asymmetry": 0.9, "isotope": "17O", "quadrupole_coupling_size_MHz": 3.4, "highest_NQR_line_MHz": 0.914}, "O7": {"Vzz_1e21_V_per_m2": 5.1, "asymmetry": 0.6, "isotope": "17O", "quadrupole_coupling_size_MHz": 3.16, "highest_NQR_line_MHz": 0.892}, "O8": {"Vzz_1e21_V_per_m2": 5.24, "asymmetry": 0.67, "isotope": "17O", "quadrupole_coupling_size_MHz": 3.24, "highest_NQR_line_MHz": 0.907}, "O9": {"Vzz_1e21_V_per_m2": 5.17, "asymmetry": 0.3, "isotope": "17O", "quadrupole_coupling_size_MHz": 3.2, "highest_NQR_line_MHz": 0.943}, "O10": {"Vzz_1e21_V_per_m2": 5.78, "asymmetry": 0.44, "isotope": "17O", "quadrupole_coupling_size_MHz": 3.58, "highest_NQR_line_MHz": 1.04}}}, "structure": {"cell": {"a": 2.969, "b": 9.145, "c": 12.184}, "sites": [["Ni", "2a", 0, 0.2468, 0], ["Ni", "2a", 0, 0.2471, 0.4392], ["Ni", "2a", 0, 0.2476, 0.7182], ["Ni", "2b", 0.5, 0.0101, 0.833], ["Ni", "2b", 0.5, 0.2461, 0.2189], ["Cr", "2b", 0.5, 0.4922, 0.6055], ["B", "2b", 0.5, 0.0258, 0.5796], ["B", "2b", 0.5, 0.4795, 0.8575], ["O", "2a", 0, 0.1284, 0.2982], ["O", "2a", 0, 0.1399, 0.8617], ["O", "2a", 0, 0.3618, 0.5759], ["O", "2a", 0, 0.3641, 0.1418], ["O", "2b", 0.5, 0.1, 0.4821], ["O", "2b", 0.5, 0.1017, 0.6769], ["O", "2b", 0.5, 0.1255, 0.0784], ["O", "2b", 0.5, 0.3708, 0.3588], ["O", "2b", 0.5, 0.4038, 0.9563], ["O", "2b", 0.5, 0.4031, 0.7595]], "relaxed_in": "r²SCAN+U (U = 2.4 eV on Ni and 1 eV on Cr)", "starting_structure": "a guess, made by putting other elements into another crystal's structure, and relaxing or resizing it with learned potentials"}, "ground_state": {"method": "r²SCAN+U", "program": "our DFT code", "energy_above_hull_meV_per_atom": 0, "magnetic_order": "ferrimagnetic", "kind_of_order_is_decided_in_this_method": false}, "notes_on_the_results": {"notes": ["By Löwdin's projections, B1's p orbital along the axis of Vzz holds 0.53 electrons, and the two across it 0.64 each on average; B2's p orbital along the axis of Vzz holds 0.53 electrons, and the two across it 0.64 each on average. These counts move charge from anions to cations, so they compare only between sites with like neighbours, and to about 0.03 electron. In our tests an imbalance of under 0.2 electron followed the gradient poorly.", "The gradient at Ni1, Ni2, Ni3, Ni4 and Ni5 is less sure than the known error says. In our repeats of gradients over 0.3 × 10²¹ V/m² that passed our other checks, our DFT code's and VASP's sizes differed by over a quarter at 17 of 48 sites of Ni and 12 of 44 of Ir, against 4% of all others.", "At Ni1, Ni2, Ni3, Ni4, Ni5, Cr, O1, O2, O3, O4, O5, O6, O7, O8, O9 and O10, a coarser mesh of k-points may change the gradient by up to a quarter, or by 0.04 × 10²¹ V/m² where it is small.", "Where the asymmetry is near 1, Vzz's sign and axis say little.", "The remaining notes are on the crystal's structure and ground state.", "The magnetic order is undecided, since the lowest states are too close to rank with confidence.", "The gap depends on the order: in r²SCAN+U and on the same k-points, another state, with opposed spins and no net moment, has a gap of 0.32 eV.", "The electrons with a U may settle in several states, and this is the lowest that a search found in this cell.", "The crystal comes out as a metal with its U, which suits insulators: a U favours moments, and an order of charges or orbitals that would open a gap can be missed."]}, "run_times": {"this_property": ["Our DFT code, r²SCAN+U single point with electric field gradients, 2 runs (36 atoms, spin-polarised): 2.6 min (168 k-points) and 4.2 min (288 k-points) on 16 vCPUs (AMD EPYC).", "Our DFT code, r²SCAN+U single point (36 atoms, 264 k-points, spin-polarised): 3.4 min on 16 vCPUs (AMD EPYC).", "Together these used 2.7 vCPU-hours."]}}